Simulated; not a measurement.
{"property": "formation energy and charge levels of a defect in a 2D semiconductor or insulator", "host": "monolayer WS₂ (2H)", "formula": "WS2", "defect": "Sb on a site of W", "symbol": "Sb_W", "series": ["Atoms on a site of W, in monolayer WS₂, with what is put in changing", "Monolayers with Sb on the site of a cation, with the host changing"], "method": "Plane-wave PAW DFT in our DFT code, on a free-standing monolayer that repeats only in its plane, with no symmetry and no vibrations. r²SCAN+rVV10 made 61 rough relaxations in a cell of 48 sites at one k-point, from different sites, remade bonds, random moves and net spins, and from the lowest neutral shapes among 120 relaxations in the learned potential PET-MAD and in another. r²SCAN+rVV10 relaxed the lowest few at each charge in the main cell of 108 sites at Γ, and HSE06, which has no dispersion here, relaxed the lowest few of those, and each charge's shape at the next. r²SCAN+rVV10 also tried HSE06's lowest. rev-vdW-DF2 relaxed only r²SCAN+rVV10's lowest, or failing that HSE06's. Each of these three functionals has its own lattice, which is held. Forces were brought under 0.025 eV/Å. The charges from −2 to +2 were tried. The screened hybrid is a single point on HSE06's structure. It is r²SCAN with a share of exact exchange that follows the sheet's calculated screening, from 7% at short range to 100% at long range. Spin–orbit coupling is only in the values that name it, which are single points with any moment along the normal. Each listed charge's lowest state in the main cell was tested by our DFT code's search for lower electronic states. A charged cell is corrected to a lone defect by our own form of the dielectric-slab correction (after Komsa and others, Phys. Rev. X 4, 031044), with r²SCAN+rVV10's static polarisabilities and the far atoms' potentials.", "lab_check_and_known_error": "This kind missed its lab check for levels, sites and ionisation energies, and passed it for the type of doping. The levels were measured by tunnelling in Mo and W dichalcogenides on substrates, while these sheets are free, and are themselves uncertain by 0.1 to 0.35 eV. With spin–orbit shifts added, HSE06's one-electron levels missed 21 measured depths by 0.30 eV on average (14% of the gap, against a mark of 10%), mostly by being shallower, and ordered 87% of clearly different pairs rightly. Its charge transition levels missed 12 by 0.29 eV (15%), the screened hybrid's by 0.27 (14%), and both ordered only 55% rightly. HSE06 had the measured type of doping in 24 of 26 cases, and the site, shape or spin in 10 of 14, some of them measured on thicker crystals, and two hosts' ionisation energies missed by 3% on average. Before doubtful measurements were set aside those were 25 of 29, 10 of 15 and, for three hosts, 6%. No formation energy was checked against a measurement. In r²SCAN+rVV10, and mostly in Mo and W dichalcogenides, a cell about twice as large moved formation energies and levels by 0.02 eV on average (under 1% of the mean energy or gap), though a shallow carrier's can move by 0.2. In that functional VASP repeated 49 formation energies to 0.02 eV on average (0.7% of their mean size), and 99 levels to under 0.01 eV (0.3% of the gap). In 59 cases from across this kind, a search with three times the starts found an HSE06 state that was over 0.1 eV lower (4% of a typical gap) at 10 of 195 charges, by up to 0.85 eV, though at none in a Mo or W dichalcogenide.", "definitions": "A defect counts as named while its guests stay near their sites and no other atom leaves its own by most of a bond. Other defects of the same atoms, such as swaps, weren't searched in full. Charge transition levels are thermodynamic, between the lowest shapes and spins found at each charge, and include the weakly screened energy of charging a sheet in vacuum. Of the band gaps, only the screened hybrid's and G₀W₀'s have that energy too, so a level just beyond another method's edge (a negative depth) can be inside a free sheet's gap. The screened hybrid's depths can be a few tenths of an eV too large, as its gap is mostly wider than G₀W₀'s and lacks spin–orbit coupling. A substrate or a dielectric would narrow the gap, and make donors and acceptors shallower. A carrier spreads over the cell if its mean weight on the outer half of the atoms is over 60% of that on all. A charge that is only such a carrier isn't counted, and a method that doesn't hold a charge has no value for its levels. A defect that is positive at mid-gap acts as a donor, and one that is negative as an acceptor, while a neutral one may still be a deep trap. There two charges are given where a level lies within 0.1 eV, and a neutral defect's spread carrier counts as given up. The screening length is 2π times the in-plane polarisability. One-electron levels are Kohn–Sham eigenvalues above that method's valence band, aligned by the far atoms with no charge correction. They're among the ten bands on either side of the last filled one, less those that spread over the cell. Without spin or spin–orbit coupling each holds two electrons. HSE06's solid reservoirs have r²SCAN+rVV10's cells, which are scaled to its own minimum unless they hold layers, chains or molecules. In a limit that is rich in one of the host's elements, the monolayer sets the other's, and no further compound is considered. A method in which the monolayer is unstable against its elements has no such limits. Heights count from the bent sheet, and nearest atoms are in Å from the defect's middle, with z along the normal. Moments are Hirshfeld's. A small v is a vacancy.", "notes": ["Sb_W(+1) has another spin within 0.05 eV in HSE06, so its spin is undecided.", "Sb_W(+1) ended with other moments in r²SCAN+rVV10 with spin–orbit coupling than it started with.", "In HSE06 the level to the charge +2 lies well inside the valence band, and isn't listed."], "host_values": {"lattice_constants_Å": {"HSE06": [3.159], "r²SCAN+rVV10": [3.17], "rev-vdW-DF2": [3.173]}, "bonds_in_HSE06_Å": {"W–S": [2.4]}, "band_gap_eV": {"HSE06": 2.36, "screened hybrid": 2.93, "r²SCAN+rVV10": 1.97, "rev-vdW-DF2": 1.86, "r²SCAN+rVV10 with spin–orbit coupling": 1.71, "G₀W₀ from r²SCAN, on HSE06's structure": 2.7}, "valence_band_from_the_vacuum_eV": {"HSE06": -6.11, "screened hybrid": -6.43, "r²SCAN+rVV10": -5.95, "rev-vdW-DF2": -5.93, "r²SCAN+rVV10 with spin–orbit coupling": -5.72}, "static_screening_length_in_r²SCAN+rVV10_Å": 37.7, "formation_energy_eV_per_formula_unit": {"HSE06": -2.74, "r²SCAN+rVV10": -2.55, "rev-vdW-DF2": -2.49}}, "formation_energy_when_neutral_eV": {"from solid Sb (R-3m) and bcc W": {"HSE06": 6.28, "r²SCAN+rVV10": 5.9, "rev-vdW-DF2": 5.74}, "on the two limits": "They are lower bounds, since a guest's own compounds with the host's elements may form first, which can raise them by several eV.", "W-rich, with Sb from solid Sb (R-3m)": {"HSE06": 6.28, "r²SCAN+rVV10": 5.9, "rev-vdW-DF2": 5.74}, "S-rich, with Sb from solid Sb (R-3m)": {"HSE06": 3.54, "r²SCAN+rVV10": 3.35, "rev-vdW-DF2": 3.25}}, "charge_with_the_Fermi_level_at_mid_gap": {"HSE06": "-1", "screened hybrid": "0 or -1", "r²SCAN+rVV10": "0 or -1", "rev-vdW-DF2": "0 or -1"}, "charges_stable_within_the_gap": {"HSE06": [1, 0, -1], "screened hybrid": [1, 0, -1]}, "charge_transition_levels": [{"transition": "(+1/0)", "from_the_vacuum_eV": {"HSE06": -5.96, "screened hybrid": -5.97, "r²SCAN+rVV10": -5.97, "rev-vdW-DF2": -6.0, "r²SCAN+rVV10 with spin–orbit coupling": -5.89}, "above_the_valence_band_eV": {"HSE06": 0.16, "screened hybrid": 0.46, "r²SCAN+rVV10": -0.02, "rev-vdW-DF2": -0.07, "r²SCAN+rVV10 with spin–orbit coupling": -0.16}, "below_the_conduction_band_eV": {"HSE06": 2.21, "screened hybrid": 2.47, "r²SCAN+rVV10": 1.99, "rev-vdW-DF2": 1.93, "r²SCAN+rVV10 with spin–orbit coupling": 1.87}}, {"transition": "(0/-1)", "from_the_vacuum_eV": {"HSE06": -5.05, "screened hybrid": -5.05, "r²SCAN+rVV10": -5.02, "rev-vdW-DF2": -5.08, "r²SCAN+rVV10 with spin–orbit coupling": -4.98}, "above_the_valence_band_eV": {"HSE06": 1.06, "screened hybrid": 1.38, "r²SCAN+rVV10": 0.93, "rev-vdW-DF2": 0.85, "r²SCAN+rVV10 with spin–orbit coupling": 0.75}, "below_the_conduction_band_eV": {"HSE06": 1.3, "screened hybrid": 1.55, "r²SCAN+rVV10": 1.05, "rev-vdW-DF2": 1.02, "r²SCAN+rVV10 with spin–orbit coupling": 0.96}}, {"transition": "(-1/-2)", "from_the_vacuum_eV": {"HSE06": -3.38, "screened hybrid": -3.42, "r²SCAN+rVV10": -3.43, "rev-vdW-DF2": -3.56, "r²SCAN+rVV10 with spin–orbit coupling": -3.43}, "above_the_valence_band_eV": {"HSE06": 2.73, "screened hybrid": 3.02, "r²SCAN+rVV10": 2.52, "rev-vdW-DF2": 2.37, "r²SCAN+rVV10 with spin–orbit coupling": 2.29}, "below_the_conduction_band_eV": {"HSE06": -0.37, "screened hybrid": -0.09, "r²SCAN+rVV10": -0.55, "rev-vdW-DF2": -0.5, "r²SCAN+rVV10 with spin–orbit coupling": -0.58}}], "agreement_of_the_methods": "HSE06, r²SCAN+rVV10 and rev-vdW-DF2 agree on the sign of the formation energy from the elements, and span 0.54 eV, or 9% of the largest. HSE06, screened hybrid, r²SCAN+rVV10 and rev-vdW-DF2 agree on its charge at mid-gap, though a level lies close to there. From the vacuum, the 4 functionals' (+1/0) levels span 0.04 eV, or 2% of HSE06's gap. From the vacuum, the 4 functionals' (0/-1) levels span 0.06 eV, or 3% of HSE06's gap. From the vacuum, the 4 functionals' (-1/-2) levels span 0.18 eV, or 8% of HSE06's gap.", "states": [{"charge": 1, "method": "HSE06", "net_spin_μB": 2, "structure": "One Sb lies on a site of W, with 6 S at 2.49 (×4) and 2.56 (×2) Å and 6 W at 3.26 (×2), 3.28 (×2) and 3.32 (×2) Å.", "largest_moments_μB": ["W 0.32", "W 0.32", "W 0.30", "W 0.30", "Sb 0.09"], "Bader_charges_e": ["Sb +1.59"], "one_electron_levels_in_the_gap_eV": {"HSE06": ["0.18: up, filled, 63% on W, 34% on S", "1.36: up, empty, 70% on S, 17% on W, 13% on Sb", "2.03: up, empty, 70% on W, 29% on S", "0.17: down, filled, 61% on W, 34% on S, 5% on Sb", "0.74: down, empty, 56% on W, 37% on S, 8% on Sb", "0.81: down, empty, 59% on W, 38% on S", "1.56: down, empty, 66% on S, 23% on W, 11% on Sb"], "r²SCAN+rVV10 with spin–orbit coupling": ["0.00 (×2): filled", "0.25 (×2): empty", "0.91 (×2): empty"]}, "charge_correction_eV": 0.78, "nearest_atoms": ["Sb 0.00 0.00 0.00", "S 1.70 -0.97 1.55", "S 0.01 1.95 1.55", "S 1.69 -0.97 -1.55", "S 0.01 1.95 -1.55", "S -1.76 -1.02 -1.55", "S -1.76 -1.02 1.56", "W 3.26 0.01 0.00", "W 1.64 2.82 0.00", "W 1.66 -2.83 0.00", "W -1.62 2.85 0.00", "W -3.32 -0.05 0.00", "W -1.70 -2.85 0.00"], "next_states_found": [{"higher_by_eV": {"HSE06": 0.0}, "net_spin_μB": 0, "structure": "One Sb lies 0.09 Å sideways from a site of W, with 6 S at 2.48 (×4) and 2.58 (×2) Å and 6 W at 3.19 (×2), 3.29 (×2) and 3.38 (×2) Å. Its moments are opposed (a broken-symmetry state), so this isn't a true gap between multiplets."}, {"higher_by_eV": {"HSE06": 0.11}, "net_spin_μB": 0, "structure": "One Sb lies 0.19 Å sideways from a site of W, with 6 S at 2.50 (×4) and 2.65 (×2) Å and 6 W at 3.09 (×2), 3.33 (×2) and 3.48 (×2) Å."}]}, {"charge": 0, "method": "HSE06", "net_spin_μB": 1, "structure": "One Sb lies 0.11 Å sideways from a site of W, with 6 S at 2.48 (×2), 2.51 (×2) and 2.58 (×2) Å and 6 W at 3.17 (×2), 3.28, 3.31, 3.37 and 3.40 Å.", "largest_moments_μB": ["W 0.34", "W 0.26", "W 0.08"], "Bader_charges_e": ["Sb +1.56"], "one_electron_levels_in_the_gap_eV": {"HSE06": ["0.07: up, filled, 63% on W, 32% on S, 5% on Sb", "0.25: up, filled, 62% on W, 35% on S", "0.30: up, filled, 61% on W, 36% on S", "1.56: up, empty, 68% on S, 19% on W, 13% on Sb", "2.21: up, empty, 70% on W, 30% on S", "0.26: down, filled, 61% on W, 34% on S, 5% on Sb", "0.31: down, filled, 58% on W, 36% on S, 6% on Sb", "0.93: down, empty, 58% on W, 37% on S, 5% on Sb", "1.67: down, empty, 66% on S, 23% on W, 11% on Sb"], "r²SCAN+rVV10 with spin–orbit coupling": ["0.02: filled", "0.11: filled", "0.20: filled", "0.42: empty", "1.00: empty", "1.09: empty"]}, "nearest_atoms": ["Sb 0.00 0.00 0.00", "S 1.75 -0.84 1.55", "S 1.74 -0.84 -1.55", "S 0.05 2.07 -1.53", "S 0.05 2.07 1.53", "S -1.74 -0.90 1.57", "S -1.74 -0.90 -1.57", "W 1.64 -2.71 0.00", "W -1.61 -2.73 0.00", "W -1.57 2.98 0.00", "W -3.28 0.05 0.00", "W 3.31 0.10 0.00", "W 1.66 2.96 0.00"]}, {"charge": -1, "method": "HSE06", "net_spin_μB": 0, "structure": "One Sb lies on a site of W, with 6 S at 2.51 Å and 6 W at 3.27 (×4) and 3.29 (×2) Å.", "Bader_charges_e": ["Sb +1.64"], "one_electron_levels_in_the_gap_eV": {"HSE06": ["0.36: filled, 62% on W, 31% on S, 8% on Sb", "0.48 (×2): filled, 61% on W, 37% on S", "1.78: empty, 69% on S, 19% on W, 13% on Sb"], "r²SCAN+rVV10 with spin–orbit coupling": ["0.16 (×4): filled", "0.38 (×2): filled", "1.15 (×2): empty"]}, "charge_correction_eV": 0.76, "nearest_atoms": ["Sb 0.00 0.00 0.01", "S 0.00 1.98 -1.53", "S 1.71 -0.98 -1.54", "S 0.00 1.98 1.54", "S 1.71 -0.98 1.55", "S -1.72 -0.97 -1.54", "S -1.72 -0.98 1.55", "W 1.64 -2.82 0.00", "W -1.64 -2.82 0.00", "W 1.63 2.85 0.00", "W -1.63 2.85 0.00", "W 3.28 0.00 0.00", "W -3.28 0.00 0.00"]}, {"charge": -2, "method": "HSE06", "net_spin_μB": 1, "structure": "One Sb lies on a site of W, with 6 S at 2.57 Å and 6 W at 3.27 Å.", "largest_moments_μB": ["Sb 0.12", "S 0.11", "S 0.11", "S 0.11", "S 0.11", "S 0.11", "S 0.11"], "Bader_charges_e": ["Sb +1.46"], "one_electron_levels_in_the_gap_eV": {"HSE06": ["0.60 (×3): up, filled, 59% on W, 36% on S", "1.34: up, filled, 69% on S, 20% on W, 11% on Sb", "0.64: down, filled, 62% on W, 29% on S, 9% on Sb", "0.73 (×2): down, filled, 58% on W, 39% on S", "1.99: down, empty, 69% on S, 20% on W, 11% on Sb"], "r²SCAN+rVV10 with spin–orbit coupling": ["0.30: filled", "0.39 (×2): filled", "0.43: filled", "0.50: filled", "0.60: filled", "1.09: filled", "1.37: empty"]}, "charge_correction_eV": 3.15, "nearest_atoms": ["Sb 0.00 0.00 0.00", "S -1.75 -1.00 -1.59", "S 1.74 -1.01 1.60", "S 1.74 -1.00 -1.59", "S -1.75 -1.00 1.59", "S -0.01 2.01 -1.59", "S -0.01 2.01 1.59", "W 3.26 -0.01 0.00", "W 1.64 -2.82 0.00", "W 1.61 2.84 0.00", "W -1.65 -2.82 0.00", "W -3.27 -0.01 0.00", "W -1.63 2.84 0.00"]}], "run_times": ["r²SCAN+rVV10 single point in our DFT code (48 atoms): 13 s on 4 vCPUs (AMD EPYC).", "r²SCAN+rVV10 rough relaxations of the search, up to eight in turn, in our DFT code, 15 runs (48 atoms): 36 to 1,014 s each on 4 vCPUs (AMD EPYC, Intel Xeon).", "relaxations with a learned potential, and not DFT (48 atoms): 10 s on one shared H100.", "relaxations with the learned potential PET-MAD, and not DFT (48 atoms): 123 s on 16 vCPUs (AMD EPYC).", "r²SCAN+rVV10 single point in our DFT code, 7 runs (108 atoms): 21 to 96 s each on 16 vCPUs (AMD EPYC).", "r²SCAN+rVV10 relaxation in our DFT code, 7 runs (108 atoms): 41 to 152 s each on 16 vCPUs (AMD EPYC).", "HSE06 single point in our DFT code (108 atoms): 15 s on one H200.", "HSE06 relaxation in our DFT code, 7 runs (108 atoms): 11 to 21 s each on one H200.", "HSE06 search for a lower electronic state in our DFT code, 4 runs (108 atoms): 24 to 44 s each on one H200.", "r²SCAN+rVV10 search for a lower electronic state in our DFT code, 6 runs (108 atoms): 141 to 615 s each on 16 vCPUs (AMD EPYC).", "screened hybrid single point in our DFT code (108 atoms): 20 s on one H200.", "screened hybrid single point with a search for a lower electronic state in our DFT code, 4 runs (108 atoms): 43 to 90 s each on one H200.", "rev-vdW-DF2 single point in our DFT code (108 atoms): 19 s on 16 vCPUs (AMD EPYC).", "rev-vdW-DF2 relaxation with a search for a lower electronic state in our DFT code, 5 runs (108 atoms): 73 to 210 s each on 16 vCPUs (AMD EPYC).", "r²SCAN+rVV10 spin–orbit single point in our DFT code (108 atoms): 9 s on one H200.", "r²SCAN+rVV10 spin–orbit single point with a search for a lower electronic state in our DFT code, 5 runs (108 atoms): 20 to 66 s each on one H200.", "HSE06 search for a lower electronic state in our DFT code, 2 runs (108 atoms): 29 to 81 s each on one H100.", "screened hybrid single point with a search for a lower electronic state in our DFT code (108 atoms): 76 s on one H100."]}